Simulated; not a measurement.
{"formula": "Sc2Ti2O7", "space_group": "C2/m", "property": "core-level binding energy in X-ray photoemission", "of": {"line": "Sc 2p3/2"}, "method": {"name": "HSE06 without the valence electrons' spin–orbit coupling, with a core electron taken out of one atom in a supercell of 55 atoms, and the valence electrons relaxed (ΔSCF)", "program": "dft", "known_error": "In our tests without moments, this calculation in HSE06 missed 25 measured lines of B to Ti by 0.45 eV on average, mostly on the low side."}, "notes": ["The hole leaves the supercell charged. The DFT code adds 0.54 eV for its periodic images, with the electrons' permittivity of 4.1 to 4.5 that it gives in r²SCAN.", "Counted from the valence band's top, an energy tells as much of that top as of the atom's charge, and a spectrum that is counted from the Fermi level would lie higher.", "The energies are the calculation's own, with no measured line to set their scale. In the supercell, the DFT code's search for a lower state of the electrons was off. Satellites, vibrations and surfaces are left out.", "The remaining notes are on the crystal's structure and ground state.", "In a wide-gap oxide of Ti, V, Nb, Ta, Mo or W, the gap in r²SCAN is typically 0 to 15% below the measured edge of absorption, by our tests."], "structure": {"cell": {"a": 6.364, "b": 8.892, "c": 5.171, "beta": 100.38}, "sites": [["Sc", "4g", 0, 0.3126, 0], ["Ti", "4i", 0.2542, 0, 0.395], ["O", "2c", 0, 0, 0.5], ["O", "4i", 0.4318, 0, 0.7315], ["O", "8j", 0.2288, 0.1724, 0.1996]], "relaxed_in": "r²SCAN", "starting_structure": "a calculated one from the Materials Project"}, "values": {"binding_energy_from_the_valence_band_top_eV": 397.84, "counted_from": "the valence band's top"}, "ground_state": {"method": "r²SCAN", "program": "dft", "energy_above_hull_meV_per_atom": 10, "magnetic_order": "none"}, "notes_on_the_results": {"notes": ["The same calculation in plain r²SCAN gives 400.82 eV. Part of that difference is the core's own, and alike in all of the element's crystals."]}, "run_times": {"this_property": ["HSE06 single point (11 atoms, 30 k-points): 7 s on 16 vCPUs (AMD EPYC).", "r²SCAN DFPT permittivity and Born charges with their ground state (11 atoms, 75 k-points, 75-point k-mesh for the density and further k-points of its own for the field's response): 5 s on 16 vCPUs (AMD EPYC).", "pydefect, image-charge correction: 1 s on 4 vCPUs (AMD EPYC).", "HSE06 ΔSCF core-level binding energy from a ground state and a spin-polarised core-hole run (55 atoms, 6 k-points): 15 min on 16 vCPUs (Intel Xeon).", "r²SCAN single point (11 atoms, 30 k-points): 5 s on 4 vCPUs (AMD EPYC).", "r²SCAN ΔSCF core-level binding energy from a ground state and a spin-polarised core-hole run (55 atoms, 6 k-points): 42 s on 16 vCPUs (AMD EPYC).", "Together these used 4.3 vCPU-hours."]}}